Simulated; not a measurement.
{"formula": "As2Se3", "space_group": "P2_1/c", "property": "a dopant's or impurity's charge states, levels and formation energy", "of": {"defect": "Rh on As's site", "site": ["As", "4e", 0.3747, 0.1973, 0.7645]}, "series": ["Guests on As's site in As2Se3 (P2_1/c)", "Rh on As's site in different crystals"], "results": {"r²SCAN+rVV10": {"method": {"name": "r²SCAN+rVV10 supercell at one k-point, searched from several starting structures in PBEsol, corrected for its size, and set against HSE06's band edges, with the energies of the states that are stable or nearly so from a larger supercell of 120 atoms at four k-points", "program": "VASP 6.6.1 for the supercells and the alignment of the band edges, and our DFT code for the host's permittivities, gap in HSE06 and competing phases, with our own scripts for the search, the relaxations and the size correction", "known_error": "As it's run here, against 33 measured levels of 4d and 5d metals on a site (21 in Si or Ge), this method was 0.18 eV off on average, or 14% of the gap (35% at worst), and mostly too high, where guessing mid-gap is 26% off. Any that it didn't find in the gap (5) count as at its edge. That passed our mark. The tests of the method as it's run here weren't blind: the calculation, and our rules for which values count, were refined after results on those cases had been seen, though nothing was fitted to them. Localised holes have come out as much as 0.8 eV too deep, which for Zn in Ga₂O₃ was 108% of the measured depth. Formation energies were checked only for 8 interstitial 3d metals in Si, and were 0.43 eV (16%) from measured ones on average, and mostly too low.", "formation_energies": "They are VASP's, all raised by 0.03 eV, which is our DFT code's difference from it on single points at a charge of 0, each with its own elements. That is because VASP's PAW files here are lighter."}, "values": {"host_band_gap_in_HSE06_eV": 2.0, "stable_charges": [1, 0, -1, -3, -4], "further_charges_may_be_stable": true, "transition_levels": [{"charges": "+1/0", "rests_on": "the carrier's orbital in the distorted cell without it, which avoids self-interaction", "above_valence_band_eV": 0.23, "below_conduction_band_eV": 1.77, "kind": "hole localised at the defect"}, {"charges": "0/-1", "above_valence_band_eV": 1.43, "below_conduction_band_eV": 0.57}, {"charges": "-1/-3", "above_valence_band_eV": 1.79, "below_conduction_band_eV": 0.21}, {"charges": "-3/-4", "above_valence_band_eV": 1.8, "below_conduction_band_eV": 0.2}], "formation_energy_with_fermi_level_at_valence_band_top_eV": {"+2": 1.85, "+1": 1.75, "0": 1.98, "-1": 3.41, "-2": 5.2, "-3": 6.99, "-4": 8.79}, "formation_energy_with_fermi_level_in_mid_gap_eV": 1.98, "growth_for_these_energies": {"favours_the_defect": "most", "chemical_potentials_from_elements_at_0_K_eV": {"Rh": -1.75, "As": -0.27}, "in_equilibrium_with": ["solid Rh₃AsSe₇ (structure from our own calculations)", "solid RhAsSe from Alexandria"]}, "unpaired_electrons": {"+1": 1, "0": 0, "-1": 1, "-3": 1, "-4": 0}}, "bader_charges": {"method": "Bader's partition of r²SCAN+rVV10's density in our DFT code, on VASP's structures and spins, in units of e. They are usually much smaller than formal charges.", "by_the_cell's_charge": {"0": {"guest": 0.32, "atom_that_it_replaces": 0.55, "nearest_neighbours": [{"element": "Se", "count": 5, "mean_charge": -0.29, "in_the_perfect_crystal": -0.35}]}, "−1": {"guest": 0.28, "atom_that_it_replaces": 0.55, "nearest_neighbours": [{"element": "Se", "count": 5, "mean_charge": -0.34, "in_the_perfect_crystal": -0.35}]}, "−3": {"guest": 0.09, "atom_that_it_replaces": 0.55, "nearest_neighbours": [{"element": "As", "count": 2, "mean_charge": 0.37, "in_the_perfect_crystal": 0.53}, {"element": "Se", "count": 4, "mean_charge": -0.4, "in_the_perfect_crystal": -0.35}]}, "−4": {"guest": 0.04, "atom_that_it_replaces": 0.55, "nearest_neighbours": [{"element": "As", "count": 2, "mean_charge": 0.34, "in_the_perfect_crystal": 0.53}, {"element": "Se", "count": 4, "mean_charge": -0.44, "in_the_perfect_crystal": -0.35}]}}}, "second_code": {"method": "Our DFT code repeated the stable states in r²SCAN+rVV10 as single points on VASP's structures and spins, with its own PAW files and its own energies of the elements. It then searched each for a lower electronic state, with the spin free and the atoms held. The structures, the band edges, any change in a larger supercell and any hydrogen-like estimate are taken from the first calculation, so those aren't checked. For a localised carrier only the closed shell at its structure was repeated, since its energy is taken from that.", "levels_above_valence_band": {"(+1/0)": {"VASP_eV": 0.23, "dft_eV": 0.22, "difference_as_percent_of_the_gap": -0.2}, "(0/−1)": {"VASP_eV": 1.43, "dft_eV": 1.43, "difference_as_percent_of_the_gap": 0.1}, "(−1/−3)": {"VASP_eV": 1.79, "dft_eV": 1.8, "difference_as_percent_of_the_gap": 0.8}, "(−3/−4)": {"VASP_eV": 1.8, "dft_eV": 1.81, "difference_as_percent_of_the_gap": 0.6}}, "formation_energy_from_the_elements_in_mid_gap": {"VASP_eV": 0.47, "dft_eV": 0.49, "difference_as_percent": 5.3}, "search_by_charge": {"0": "It found no state more than 0.05 eV lower.", "−1": "It found no state more than 0.05 eV lower.", "−3": "It found no state more than 0.05 eV lower.", "−4": "It found no state more than 0.05 eV lower."}}, "g0w0": {"method": "Our DFT code ran G₀W₀ from r²SCAN, without spin–orbit coupling, on the host's own cell, with a k-mesh of 4×2×2, and on the defect's closed shells, with the supercell's 60 sites and one k-point. A closed shell's quasiparticle gives the level with the atoms held, and our own code corrects that for the cell's size, taking its charge as a point. VASP's energy of the relaxation that follows is added where an electron leaves, and subtracted where one arrives. A level that takes several electrons at once is the mean of its steps. These levels weren't converged in the cell's size or checked against measurements, and a d or f level can depend strongly on the functional from which G₀W₀ starts.", "host's_gap_eV": 2.13, "levels": {"(0/−1)": {"r²SCAN+rVV10's_level_as_percent_of_HSE06's_gap": 72, "G₀W₀'s_level_above_its_valence_band_eV": 1.56, "as_percent_of_its_gap": 73, "steps": [{"from_charge": 0, "to_charge": -1, "G₀W₀'s_level_with_the_atoms_held_eV": 1.76, "r²SCAN+rVV10's_relaxation_energy_eV": 0.17, "change_in_a_larger_supercell_eV": -0.03}]}, "(−1/−3)": {"r²SCAN+rVV10's_level_as_percent_of_HSE06's_gap": 90, "G₀W₀'s_level_above_its_valence_band_eV": 1.95, "as_percent_of_its_gap": 91, "steps": [{"from_charge": -2, "to_charge": -1, "G₀W₀'s_level_with_the_atoms_held_eV": 1.03, "r²SCAN+rVV10's_relaxation_energy_eV": 0.9}, {"from_charge": -2, "to_charge": -3, "G₀W₀'s_level_with_the_atoms_held_eV": 2.43, "r²SCAN+rVV10's_relaxation_energy_eV": 0.38, "change_in_a_larger_supercell_eV": -0.08}]}, "(−3/−4)": {"r²SCAN+rVV10's_level_as_percent_of_HSE06's_gap": 90, "G₀W₀'s_level_above_its_valence_band_eV": 2.03, "as_percent_of_its_gap": 95, "steps": [{"from_charge": -4, "to_charge": -3, "G₀W₀'s_level_with_the_atoms_held_eV": 1.82, "r²SCAN+rVV10's_relaxation_energy_eV": 0.16, "change_in_a_larger_supercell_eV": 0.04}]}}}}, "HSE06": {"method": {"name": "HSE06 supercell at one k-point, with the atoms relaxed from where r²SCAN+rVV10 left them after a search in PBEsol, and corrected for its size, with r²SCAN+rVV10's changes of energy in a larger supercell of 120 atoms at four k-points", "program": "Our DFT code, after the semilocal runs in VASP 6.6.1, with our own scripts for the search, the relaxations and the size correction", "known_error": "As it's run here, against 33 measured levels of 4d and 5d metals on a site (21 in Si or Ge), this method was 0.12 eV off on average, or 10% of the gap (32% at worst), and mostly too high, where guessing mid-gap is 26% off. Any that it didn't find in the gap (6) count as at its edge. That passed our mark. The tests of the method as it's run here weren't blind: the calculation, and our rules for which values count, were refined after results on those cases had been seen, though nothing was fitted to them. It usually binds a localised hole less deeply than the study in r²SCAN does."}, "values": {"host_band_gap_eV": 2.04, "stable_charges": [2, 0, -1, -2, -4], "further_charges_may_be_stable": true, "transition_levels": [{"charges": "+2/0", "above_valence_band_eV": 0.09, "below_conduction_band_eV": 1.95}, {"charges": "0/-1", "above_valence_band_eV": 1.49, "below_conduction_band_eV": 0.55}, {"charges": "-1/-2", "above_valence_band_eV": 1.87, "below_conduction_band_eV": 0.17}, {"charges": "-2/-4", "above_valence_band_eV": 1.94, "below_conduction_band_eV": 0.1}], "capture_of_a_carrier": {"check_of_the_relaxation_energy": {"method": "r²SCAN+rVV10 in VASP, on its own structures, corrected for each cell's size", "in_the_first_supercell_at_one_k_point_eV": 0.26, "in_120_atoms_with_four_k_points_eV": 0.23}, "charge_before": -1, "captures": "hole", "zero_phonon_line_eV": 1.49, "relaxation_energy_eV": 0.31, "mean_phonon_energy_meV": 22, "huang_rhys_factor": 14.2, "classical_barrier_to_nonradiative_capture_eV": 1.11, "emission_peak_if_radiative_eV": 1.18, "emission_width_at_300_K_eV": 0.31}}}, "DD-RSH-CAM": {"method": {"name": "DD-RSH-CAM supercell at one k-point, with the atoms relaxed from where r²SCAN+rVV10 left them after a search in PBEsol, and corrected for its size, with r²SCAN+rVV10's changes of energy in a larger supercell of 120 atoms at four k-points", "program": "Our DFT code, after the semilocal runs in VASP 6.6.1, with our own scripts for the search, the relaxations and the size correction", "known_error": "As it's run here, against 31 measured levels of 4d and 5d metals on a site (21 in Si or Ge), this method was 0.17 eV off on average, or 13% of the gap (32% at worst), and mostly too high, where guessing mid-gap is 25% off. Any that it didn't find in the gap (6) count as at its edge. That passed our mark. It gave no value for 2 more. The tests of the method as it's run here weren't blind: the calculation, and our rules for which values count, were refined after results on those cases had been seen, though nothing was fitted to them. Localised holes have come out over 1 eV too deep, which for Li in MgO is over 150% of the measured depth."}, "values": {"host_band_gap_eV": 2.16, "stable_charges": [2, 0, -1, -4], "further_charges_may_be_stable": true, "transition_levels": [{"charges": "+2/0", "above_valence_band_eV": 0.15, "below_conduction_band_eV": 2.0}, {"charges": "0/-1", "above_valence_band_eV": 1.45, "below_conduction_band_eV": 0.7}, {"charges": "-1/-4", "above_valence_band_eV": 2.05, "below_conduction_band_eV": 0.11}], "capture_of_a_carrier": {"check_of_the_relaxation_energy": {"method": "r²SCAN+rVV10 in VASP, on its own structures, corrected for each cell's size", "in_the_first_supercell_at_one_k_point_eV": 0.26, "in_120_atoms_with_four_k_points_eV": 0.23}, "charge_before": -1, "captures": "hole", "zero_phonon_line_eV": 1.45, "relaxation_energy_eV": 0.39, "mean_phonon_energy_meV": 22, "huang_rhys_factor": 17.6, "classical_barrier_to_nonradiative_capture_eV": 0.73, "emission_peak_if_radiative_eV": 1.07, "emission_width_at_300_K_eV": 0.34}}}}, "formation_energy_from_the_elements_in_mid_gap": {"about": "The guest comes from its element at 0 K, and any atom that it replaces returns to its own, so no compound limits their chemical potentials. The Fermi level is in the middle of HSE06's gap, and each method has its own lowest charge there. The elements have r²SCAN's structures and magnetic orders in each method, but for weak moments and moves worth under 0.05 eV, and any change that r²SCAN found in a larger supercell is added in each. Unless it's noted otherwise, the r²SCAN and rev-vdW-DF2 values are VASP's, shifted by our DFT code's difference from it on single points in r²SCAN. The HSE06 value comes from the same code and supercells as its levels, with no dispersion forces. The rev-vdW-DF2 value comes from single points in VASP on r²SCAN's structures and spins, at each charge within 0.5 eV of the lowest in r²SCAN. HSE06's and rev-vdW-DF2's formation energies haven't been checked against measurements. HSE06's value rests on elemental Rh, and a hybrid is poorly suited to a metal with partly filled d bands.", "r²SCAN+rVV10": {"program": "VASP, shifted towards our DFT code", "charge": 0, "energy_eV": 0.49}, "HSE06": {"program": "our DFT code", "charge": 0, "energy_eV": 0.0, "by_charge_with_fermi_level_at_valence_band_top_eV": {"+2": -0.18, "0": 0.0, "−1": 1.49, "−2": 3.36, "−4": 7.24}}, "rev-vdW-DF2": {"program": "VASP, shifted towards our DFT code", "charge": 0, "energy_eV": 0.59}, "agreement": {"on_the_sign": "too near zero to tell", "spread_eV": 0.59, "spread_as_percent_of_the_mean_size": 164}}, "explaining_quantities": {"about": "These are for the first supercell, and the charges that came out stable, except those whose energy is only an estimate. Each functional relaxes from the last one's structure, and stops once it's predicted to gain under 8 meV more (16 in r²SCAN, after its first step), so distances may be a few hundredths of an Å off its own minimum, or still the last one's. One k-point can split bonds that should be equal, by as much as 6% for a soft centre in a narrow gap, and so a splitting of that size doesn't show a real distortion. A guest's move off its site may be false too. Orbitals are Kohn–Sham ones at the supercell's one k-point, which misses the band edges, and count from that functional's own valence-band top with no correction for the cell's charge, so they aren't transition levels. The nearest atoms needn't all be bonded.", "host_band_edges_on_r²SCAN+rVV10's_structure_with_the_mean_potentials_aligned": {"r²SCAN+rVV10": {"valence_band_top_eV": 0.0, "conduction_band_bottom_eV": 1.48}, "HSE06": {"valence_band_top_eV": -0.25, "conduction_band_bottom_eV": 1.75}}, "host_static_permittivity_in_r²SCAN_principal_values": [7.4, 12.0, 14.9], "r²SCAN+rVV10": {"moments_and_shares": "within VASP's atomic spheres", "nearest_atoms_of_the_replaced_atom_Å": {"Se": [2.41, 2.42, 2.44]}, "by_charge": {"+1": {"nearest_atoms_Å": {"Se": [2.34, 2.38, 2.45, 2.52]}, "guest_off_its_site_Å": 0.44, "largest_move_of_a_host_atom_Å": 0.5, "percent_of_the_trapped_carrier_on_the_guest": 35}, "0": {"nearest_atoms_Å": {"Se": [2.39, 2.42, 2.48, 2.51, 2.88]}, "guest_off_its_site_Å": 0.49, "largest_move_of_a_host_atom_Å": 0.55, "the_cell's_moment_μB": 0, "highest_filled_orbital": {"eV": 0.11, "percent_on_the_guest": 34}, "lowest_empty_orbital": {"eV": 1.17, "percent_on_the_guest": 45}}, "-1": {"nearest_atoms_Å": {"Se": [2.47, 2.49, 2.52, 2.54, 2.73]}, "guest_off_its_site_Å": 0.52, "largest_move_of_a_host_atom_Å": 0.56, "the_cell's_moment_μB": 1, "moment_on_the_guest_μB": 0.51, "highest_filled_orbital": {"eV": 0.94, "percent_on_the_guest": 45}, "lowest_empty_orbital": {"eV": 1.51, "percent_on_the_guest": 24}}, "-3": {"nearest_atoms_Å": {"Se": [2.36, 2.53, 2.57, 2.61], "As": [2.45, 2.48]}, "guest_off_its_site_Å": 1.23, "largest_move_of_a_host_atom_Å": 1.07, "the_cell's_moment_μB": 1, "moment_on_the_guest_μB": 0.32, "highest_filled_orbital": {"eV": 0.63, "percent_on_the_guest": 25}, "lowest_empty_orbital": {"eV": 0.98, "percent_on_the_guest": 37}}, "-4": {"nearest_atoms_Å": {"As": [2.37, 2.43], "Se": [2.42, 2.53, 2.61, 2.64]}, "guest_off_its_site_Å": 1.31, "largest_move_of_a_host_atom_Å": 1.07, "the_cell's_moment_μB": 0, "highest_filled_orbital": {"eV": 0.61, "percent_on_the_guest": 36}, "lowest_empty_orbital": {"eV": 1.57, "percent_on_the_guest": 4}}}}, "HSE06": {"moments_and_shares": "Hirshfeld's and Voronoi's, in our DFT code", "nearest_atoms_of_the_replaced_atom_Å": {"Se": [2.4, 2.41, 2.43]}, "by_charge": {"+2": {"nearest_atoms_Å": {"Se": [2.38, 2.4, 2.42, 2.52, 2.53]}, "guest_off_its_site_Å": 1.08, "largest_move_of_a_host_atom_Å": 1.16, "the_cell's_moment_μB": 0, "highest_filled_orbital": {"eV": -0.16, "percent_on_the_guest": 0}, "lowest_empty_orbital": {"eV": 1.11, "percent_on_the_guest": 12}}, "0": {"nearest_atoms_Å": {"Se": [2.35, 2.4, 2.45, 2.49, 2.89]}, "guest_off_its_site_Å": 0.5, "largest_move_of_a_host_atom_Å": 0.55, "the_cell's_moment_μB": 0, "highest_filled_orbital": {"eV": -0.01, "percent_on_the_guest": 14}, "lowest_empty_orbital": {"eV": 1.81, "percent_on_the_guest": 31}}, "-1": {"nearest_atoms_Å": {"Se": [2.45, 2.46, 2.49, 2.54, 2.76]}, "guest_off_its_site_Å": 0.52, "largest_move_of_a_host_atom_Å": 0.58, "the_cell's_moment_μB": 1, "moment_on_the_guest_μB": 0.61, "highest_filled_orbital": {"eV": 0.93, "percent_on_the_guest": 30}, "lowest_empty_orbital": {"eV": 2.12, "percent_on_the_guest": 8}}, "-2": {"nearest_atoms_Å": {"Se": [2.38, 2.44, 2.46, 2.52, 2.56]}, "guest_off_its_site_Å": 0.13, "largest_move_of_a_host_atom_Å": 1.22, "the_cell's_moment_μB": 0, "highest_filled_orbital": {"eV": 0.45, "percent_on_the_guest": 2}, "lowest_empty_orbital": {"eV": 1.92, "percent_on_the_guest": 28}}, "-4": {"nearest_atoms_Å": {"As": [2.36, 2.41], "Se": [2.41, 2.51, 2.59, 2.64]}, "guest_off_its_site_Å": 1.32, "largest_move_of_a_host_atom_Å": 1.07, "the_cell's_moment_μB": 0, "highest_filled_orbital": {"eV": 0.65, "percent_on_the_guest": 18}, "lowest_empty_orbital": {"eV": 2.14, "percent_on_the_guest": 1}}}}, "DD-RSH-CAM": {"moments_and_shares": "Hirshfeld's and Voronoi's, in our DFT code", "nearest_atoms_of_the_replaced_atom_Å": {"Se": [2.4, 2.41, 2.43]}, "by_charge": {"+2": {"nearest_atoms_Å": {"Se": [2.37, 2.4, 2.42, 2.52, 2.53]}, "guest_off_its_site_Å": 1.09, "largest_move_of_a_host_atom_Å": 1.16, "the_cell's_moment_μB": 0, "highest_filled_orbital": {"eV": -0.16, "percent_on_the_guest": 0}, "lowest_empty_orbital": {"eV": 1.27, "percent_on_the_guest": 11}}, "0": {"nearest_atoms_Å": {"Se": [2.35, 2.39, 2.45, 2.49, 2.91]}, "guest_off_its_site_Å": 0.5, "largest_move_of_a_host_atom_Å": 0.55, "the_cell's_moment_μB": 0, "highest_filled_orbital": {"eV": -0.06, "percent_on_the_guest": 7}, "lowest_empty_orbital": {"eV": 1.99, "percent_on_the_guest": 30}}, "-1": {"nearest_atoms_Å": {"Se": [2.45, 2.46, 2.5, 2.59, 2.82]}, "guest_off_its_site_Å": 0.48, "largest_move_of_a_host_atom_Å": 0.57, "the_cell's_moment_μB": 1, "moment_on_the_guest_μB": 0.75, "highest_filled_orbital": {"eV": 0.73, "percent_on_the_guest": 23}, "lowest_empty_orbital": {"eV": 2.27, "percent_on_the_guest": 8}}, "-4": {"nearest_atoms_Å": {"As": [2.35, 2.41], "Se": [2.41, 2.51, 2.6, 2.67]}, "guest_off_its_site_Å": 1.33, "largest_move_of_a_host_atom_Å": 1.06, "the_cell's_moment_μB": 0, "highest_filled_orbital": {"eV": 0.59, "percent_on_the_guest": 13}, "lowest_empty_orbital": {"eV": 2.28, "percent_on_the_guest": 1}}}}}, "structure": {"host": {"relaxed_in": "r²SCAN+rVV10", "relaxed_by": "our DFT code", "cell": {"a": 4.322, "b": 9.996, "c": 12.807, "beta": 109.2}, "sites": [["As", "4e", 0.108, 0.1757, 0.4892], ["As", "4e", 0.3747, 0.1973, 0.7645], ["Se", "4e", 0.1281, 0.6193, 0.5974], ["Se", "4e", 0.3178, 0.0911, 0.3468], ["Se", "4e", 0.4401, 0.702, 0.3782]], "starting_structure": "a measured one from the Crystallography Open Database"}, "defect_in_r²SCAN+rVV10": {"supercell_vectors_Å": [[0.0, 9.996, 0.0], [0.104, 0.0, 12.094], [12.967, 0.0, 0.006]], "the_16_nearest_atoms_from_the_guest_by_charge_Å": {"+1": [["Se", 1.62, -0.74, 1.52], ["Se", -0.19, 2.11, 1.09], ["Se", 1.65, 0.81, -1.62], ["Se", -1.9, -0.71, 1.5], ["Se", -2.37, 0.89, -1.61], ["As", 0.38, -0.4, -3.29], ["As", -1.65, 1.33, 2.85], ["Se", -2.04, -2.93, -1.35], ["As", -3.84, -0.09, 0.07], ["As", 2.46, 1.26, 2.73], ["Se", 2.23, -2.98, -1.31], ["Se", 0.24, -4.15, 1.4], ["Se", -0.28, 0.05, 4.42], ["Se", 0.12, 4.1, -1.99], ["Se", -0.33, 1.7, -4.23], ["Se", 4.0, 2.07, 1.04]], "0": [["Se", -0.15, 2.09, 1.15], ["Se", 1.65, -0.76, 1.6], ["Se", 1.77, 0.79, -1.55], ["Se", -1.83, -0.77, 1.54], ["Se", -2.27, 0.86, -1.54], ["As", 0.51, -0.4, -3.19], ["As", -1.57, 1.25, 2.91], ["As", -3.77, -0.13, 0.13], ["Se", -2.04, -3.0, -1.26], ["As", 2.52, 1.19, 2.73], ["Se", 2.26, -3.03, -1.22], ["Se", 0.26, -4.18, 1.47], ["Se", -0.19, -0.03, 4.48], ["Se", 0.13, 4.07, -1.93], ["Se", -0.23, 1.66, -4.2], ["As", 4.73, -0.12, 0.12]], "-1": [["Se", 1.7, -0.83, 1.58], ["Se", 1.83, 0.77, -1.51], ["Se", -1.8, -0.78, 1.58], ["Se", -0.16, 2.19, 1.28], ["Se", -2.15, 0.86, -1.44], ["As", 0.59, -0.46, -3.1], ["As", -1.54, 1.24, 2.96], ["As", -3.71, -0.13, 0.18], ["Se", -2.03, -3.02, -1.21], ["As", 2.49, 1.12, 2.73], ["Se", 2.26, -3.04, -1.21], ["Se", 0.24, -4.1, 1.49], ["Se", -0.16, 1.58, -4.16], ["Se", 0.12, 4.04, -1.89], ["Se", -0.14, -0.08, 4.51], ["As", 4.72, -0.14, 0.16]], "-3": [["Se", -0.81, 2.21, 0.03], ["As", -1.54, 0.15, 1.9], ["As", 1.87, 0.33, 1.6], ["Se", 1.66, -1.78, 0.69], ["Se", -2.01, -1.57, 0.3], ["Se", 1.21, 0.33, -2.29], ["As", -0.05, -0.98, -3.81], ["Se", 3.71, 1.33, 0.22], ["Se", -0.58, -1.14, 3.78], ["Se", -3.07, 0.29, -2.61], ["As", 0.72, 3.98, -1.17], ["As", -4.14, -0.82, -0.77], ["As", 4.18, -0.77, -0.82], ["As", 0.81, 3.97, 2.04], ["Se", 1.45, -3.67, -2.34], ["Se", -0.79, 3.47, -2.96]], "-4": [["As", 1.78, 0.52, 1.48], ["Se", -0.9, 2.24, 0.01], ["As", -1.57, 0.09, 1.85], ["Se", 1.74, -1.69, 0.74], ["Se", 1.12, 0.34, -2.33], ["Se", -2.11, -1.56, 0.21], ["Se", 3.72, 1.36, 0.12], ["Se", -0.66, -1.22, 3.74], ["As", -0.11, -0.99, -3.86], ["Se", -3.13, 0.31, -2.65], ["As", 0.64, 3.97, -1.22], ["As", 4.05, -0.78, -0.87], ["As", 0.64, 3.84, 1.89], ["As", -4.24, -0.82, -0.85], ["Se", 1.38, -3.66, -2.38], ["Se", -0.51, -4.59, 0.41]]}}}, "notes": {"on all the methods": ["Charges from +2 to −4 were calculated, in a supercell of 60 atoms whose images lie 10.0 Å apart. There, at one mean-value k-point, away from Γ, VASP relaxed 181 defect structures with PBEsol, and then, with r²SCAN+rVV10, the best at each charge that the defect held. A relaxation stops, often at its first step in the second functional, once it is predicted to gain under 4 meV more in the first or 8 meV in the second (16 after its first step), and that gain is counted. One that runs out of steps may have up to 50 meV left. The size correction (after Kumagai and Oba) uses a static permittivity of 7.4 to 14.9 by axis. Of the structures in PBEsol, 84 began from random distortions on the reported site, at charges of +2, +1, 0, −1, −2, −3 and −4, and ten of these came to no usable end. Where PBEsol left other forms near the best there, the lowest few were relaxed in r²SCAN+rVV10 too. Last, seven in PBEsol began from the best structure of a nearby charge. That stage, with its finds carried to nearby charges, lowered the first supercell's own state by 0.19 eV at −3 and 0.55 eV at −4. Since the first supercell's size can decide between close structures, three more of them, at a charge of +1, were relaxed in r²SCAN+rVV10 in a larger one too. No clearly lower state came of that. Each of two sites of As had its own search through the charges. The numbers here are for the site As2, on which the defect costs least in r²SCAN+rVV10, to within 0.1 eV, in mid-gap.", "The levels on the other site are only for information, and are from r²SCAN+rVV10's energies in the first supercell, counted from HSE06's valence-band top. On As1 it costs 0.14 eV more in mid-gap, and has (+1/0) at 0.23 eV; (0/−1) at 1.56 eV; (−1/−3) at 1.60 eV; (−3/−4) at 1.70 eV.", "An electron that might trap itself beside it wasn't sought.", "Only the nearest neighbours are listed, so longer bonds may be left out.", "An element's sites are numbered in the order in which the structure lists them.", "Every value leaves out spin–orbit coupling, which in r²SCAN+rVV10 hardly changes the host's gap.", "The host was relaxed with its symmetry kept. On a coarser k-mesh that both codes took, VASP's gap with the supercell's PAW files differs from our DFT code's in HSE06 by −0.006 eV (−0.3%), and in DD-RSH-CAM by +0.011 eV (+0.5%).", "DD-RSH-CAM's share of exact exchange comes from the electronic permittivity in r²SCAN, and wasn't made self-consistent. Fitted to the screening in the random-phase approximation on r²SCAN's bands, its inverse range is 1.20 Å⁻¹.", "The search can still miss a lower structure. In 91 settled defects of a random sample, twelve further random starting structures at each charge that they held lowered the least energy at some Fermi level by over 0.1 eV in 11, in r²SCAN's first supercell. The median of those falls was 0.4 eV (17% of the gap), and the largest 1.9 eV. Counting unstable charges too, 27 of 424 states fell by over 0.1 eV. This record's values include no such further random structures.", "At a charge of −3, the stage with random starts replaced the search's earlier state, for a gain of under 0.5 eV. That earlier state didn't go on to any larger supercell or hybrid, where it could be the lower. ", "To scale any error here, 0.1 eV is 5% of this crystal's gap in HSE06. The tests and other runs of ours that the methods' notes cite mostly used earlier builds of the programs."], "on r²SCAN+rVV10": ["Aligned by the mean electrostatic potential, HSE06's valence-band top lies 0.25 eV below r²SCAN+rVV10's, and its conduction-band bottom 0.26 eV above r²SCAN+rVV10's, whose gap is 1.48 eV with the supercell's settings. Unless it is said below, a deep level stays put while those edges move, so its depth changes by that edge's shift.", "With r²SCAN+rVV10, VASP also relaxed the states that are stable or nearly so in a larger supercell, of 120 atoms whose images lie 15.7 Å apart, and corrected them likewise. That changed their energies by −0.14 eV at +2, −0.06 eV at +1, −0.01 eV at +1 with the hole trapped, −0.01 eV at 0, −0.04 eV at −1, −0.04 eV at −2, −0.12 eV at −3 and −0.08 eV at −4. In that cell they and the perfect crystal were last relaxed with four k-points in place of one, which by itself changed their energies by up to 0.05 eV, except that a state with a trapped or a widely spread carrier kept one, and takes that change from a state without it. The results include those changes, while the structures and the relaxation that follows a capture are the first cell's. Any other charge takes the change of the nearest one that was repeated without a trapped carrier. Counting from the valence-band top, the first cell alone gave (+1/0) at 0.23 eV; (0/−1) at 1.46 eV; (−1/−2) at 1.79 eV; (−2/−4) at 1.81 eV.", "At the level (+1/0) the hole is localised on and around one Rh (one with 5 Se neighbours). Its energy is taken from the orbital that it empties, in the distorted cell with that orbital filled, since r²SCAN would spread it out, and moves with the valence-band top from r²SCAN to HSE06. The level (−1/−3) takes more than one electron at once, but there the charge −2 lies 0.00 eV higher, so near that a negative U isn't shown.", "At a charge of 0, it has 5 Se at 2.39 to 2.88 Å, where As had 3 Se at 2.41 to 2.44 Å, and lies 0.5 Å off the site. At a charge of −1, with one unpaired electron and 65% of the atoms' spin on one Rh, it has 5 Se at 2.47 to 2.73 Å, where As had 3 Se at 2.41 to 2.44 Å, and lies 0.5 Å off the site. At a charge of −3, with one unpaired electron and 43% of the atoms' spin on one Rh, it has 4 Se at 2.36 to 2.61 Å and 2 As at 2.45 to 2.48 Å, where As had 3 Se at 2.41 to 2.44 Å, and lies 1.2 Å off the site, and 2 Se atoms have moved 0.9 to 1.1 Å off their sites. At a charge of −4, it has 2 As at 2.37 to 2.43 Å and 4 Se at 2.42 to 2.64 Å, where As had 3 Se at 2.41 to 2.44 Å, and lies 1.3 Å off the site, and 2 Se atoms have moved 1.0 to 1.1 Å off their sites. At a charge of +1 the defect has the localised hole. 35% of its orbital is on one Rh, with 28% on one Se nearby. The Rh's 5 bonds to Se, of 2.39 to 2.88 Å, change by between −0.08 and +0.13 Å.", "At a charge of −2 it or the atoms near it can rearrange, but the best such structure that was found misses being stable by 0.00 eV where it comes nearest: it has 5 Se at 2.41 to 2.58 Å, where As had 3 Se at 2.41 to 2.44 Å, and one Se atom has moved 1.2 Å towards the defect's site.", "Of that relaxation, 0.03 eV is the correction for the cell's size, mostly for the ions' polarisation beyond it. The motion and its forces are only those within the cell. By the forces that set off that motion, the phonons' mean energy is 21 meV, and so the Huang–Rhys factor is 12. That makes the band 0.18 eV wide at half its height in the cold, and 0.28 eV at 300 K. The two states' parabolas cross 1.3 eV up, which is the classical barrier to capture without light. Any error in HSE06's gap passes into these energies. Stiff modes rule the phonons' mean energy, so the Huang–Rhys factor is a lower bound. This isn't the light of a transition within Rh's own d or f shells, which wasn't calculated. In our tests of an earlier version of this method in GaN, emission peaks were 0.15 to 0.9 eV too low, or 4 to 26% of its gap.", "At a charge of −4 at least one starting structure didn't settle, or moved atoms too far out for this cell, and is left out. Where Rh has a partly filled d or f shell, its levels are less sure, since r²SCAN misplaces such a shell. That near the conduction-band bottom, and at so high a charge, (−1/−3) and (−3/−4) may not lie in the gap at all, given the error of the correction for the cell's size.", "The size correction reaches 1.8 eV in the first supercell, so the energy at a charge of −4 is less sure. The level (−1/−3) lies inside r²SCAN's own conduction band, and would leave the gap if it moved with that edge to HSE06's. The level (−3/−4) lies inside r²SCAN's own conduction band, and would leave the gap if it moved with that edge to HSE06's.", "The chemical potentials rest on energies at 0 K in r²SCAN+rVV10, by our DFT code, of the elements, the host and any competing phases, each relaxed within its symmetry and searched for lower magnetic states in small cells. Those phases were picked from lists of known and predicted crystals by earlier calculations and learned potentials' estimates, so one may have been missed. Unmeasured cells that seem to be only the host with a little of the guest weren't counted.", "The potentials depend on a compound of which our lists have no measured structure. If it isn't really so stable, the defect would usually cost less."], "on HSE06": ["Our DFT code then relaxed the perfect cell and eight of the defect's structures in HSE06, on the same lattice but without dispersion forces. The perfect cell's atoms moved by up to 0.03 Å, which gained 0.11 eV, and the defect's structures were given the same moves beforehand. The valence-band top and the gap of 2.04 eV are HSE06's by our DFT code for the crystal's own cell, whose atoms were relaxed likewise, but on a k-mesh and with its symmetry kept. That widened the gap by 0.04 eV.", "At each structure's end our DFT code searched for a lower electronic state, with the net spin free. The atoms were held in that search, so it can miss a state that is lower only once they have moved. For the states that count it found none more than 0.03 eV lower.", "With r²SCAN+rVV10, VASP also relaxed the states that are stable or nearly so in a larger supercell, of 120 atoms whose images lie 15.7 Å apart, and corrected them likewise. That changed their energies by −0.14 eV at +2, −0.01 eV at +1, −0.01 eV at 0, −0.04 eV at −1, −0.04 eV at −2, −0.12 eV at −3 and −0.08 eV at −4. In that cell they and the perfect crystal were last relaxed with four k-points in place of one, which by itself changed their energies by up to 0.05 eV, except that a state with a trapped or a widely spread carrier kept one, and takes that change from a state without it. HSE06 wasn't run in that cell, and its energies at those charges are given the same changes. Any other charge takes the change of the nearest one that was repeated without a trapped carrier. Where its own hole is spread and not trapped, that state takes the change of the one without it.", "As the Fermi level rises through the gap, the defect's charge goes from +2 to 0, then −1, then −2, then −4. (+2/0) lies 0.09 eV above the valence-band top and 1.95 eV below the conduction-band bottom. It takes more than one electron at once, but there the charge +1 lies 0.04 eV higher, so near that a negative U isn't shown. (0/−1) lies 1.49 eV above the valence-band top and 0.55 eV below the conduction-band bottom. (−1/−2) lies 1.87 eV above the valence-band top and 0.17 eV below the conduction-band bottom. (−2/−4) lies 1.94 eV above the valence-band top and 0.10 eV below the conduction-band bottom. It takes more than one electron at once, but there the charge −3 lies 0.09 eV higher, so near that a negative U isn't shown.", "That study's energy at a charge of +1 isn't plain r²SCAN's, whose self-interaction tends to spread a carrier. The trapped hole's energy is taken from its orbital, as calculated in the same structure without that carrier.", "At a charge of 0, it has 4 Se at 2.35 to 2.49 Å, where As had 3 Se at 2.40 to 2.43 Å, and lies 0.5 Å off the site. At a charge of −1, with one unpaired electron and 61% of the atoms' spin on one Rh, it has 5 Se at 2.45 to 2.76 Å, where As had 3 Se at 2.40 to 2.43 Å, and lies 0.5 Å off the site. At a charge of +2, it has 5 Se at 2.38 to 2.53 Å, where As had 3 Se at 2.40 to 2.43 Å, and lies 1.1 Å off the site, and one Se atom has moved 1.2 Å towards the defect's site, and two Se have formed a bond of 2.39 Å. At a charge of −2, it has 5 Se at 2.38 to 2.56 Å, where As had 3 Se at 2.40 to 2.43 Å, and one Se atom has moved 1.2 Å towards the defect's site. At a charge of −4, it has 2 As at 2.36 to 2.41 Å and 4 Se at 2.41 to 2.64 Å, where As had 3 Se at 2.40 to 2.43 Å, and lies 1.3 Å off the site, and 2 Se atoms have moved 1.0 to 1.1 Å off their sites.", "The defect's own relaxation in HSE06 gained 0.03 eV at +2, 0.02 eV at +1, 0.02 eV at 0, 0.04 eV at −1, 0.04 eV at −2, 0.04 eV at −3 and 0.05 eV at −4.", "At a charge of −1 the defect can capture a hole from the valence-band top, which frees 1.49 eV. The atoms then move, by 3.9 amu^½ Å in mass-weighted distance, and give 0.31 eV to phonons, so the emission peaks at 1.18 eV. Of that relaxation, 0.04 eV is the correction for the cell's size, mostly for the ions' polarisation beyond it. The motion and its forces are only those within the cell. By the forces that set off that motion, the phonons' mean energy is 22 meV, and so the Huang–Rhys factor is 14. That makes the band 0.19 eV wide at half its height in the cold, and 0.31 eV at 300 K. The two states' parabolas cross 1.1 eV up, which is the classical barrier to capture without light. Any error in HSE06's gap passes into these energies. Stiff modes rule the phonons' mean energy, so the Huang–Rhys factor is a lower bound. This isn't the light of a transition within Rh's own d or f shells, which wasn't calculated. This hybrid's light, as it's calculated here, wasn't checked against measurement.", "At a charge of −4 at least one starting structure didn't settle, or moved atoms too far out for this cell, and is left out. Where Rh has a partly filled d or f shell, its levels are less sure, since its starting structures and spins come from semilocal functionals, and a hybrid too can misplace such a shell. That near the valence-band top, and at so high a charge, (+2/0) may not lie in the gap at all, given the error of the correction for the cell's size. That near the conduction-band bottom, and at so high a charge, (−1/−2) and (−2/−4) may not lie in the gap at all, given the error of the correction for the cell's size."], "on DD-RSH-CAM": ["Our DFT code then relaxed the perfect cell and eight of the defect's structures in DD-RSH-CAM, on the same lattice but without dispersion forces. The perfect cell's atoms moved by up to 0.03 Å, which gained 0.12 eV, and the defect's structures were given the same moves beforehand. The valence-band top and the gap of 2.16 eV are DD-RSH-CAM's by our DFT code for the crystal's own cell, whose atoms were relaxed likewise, but on a k-mesh and with its symmetry kept. That widened the gap by 0.04 eV. DD-RSH-CAM's share of exact exchange falls from 100% at short range to 11% at long range, which is the inverse of the crystal's electronic permittivity, and is half way between at 0.4 Å.", "At each structure's end our DFT code searched for a lower electronic state, with the net spin free. The atoms were held in that search, so it can miss a state that is lower only once they have moved. For the states that count it found none more than 0.03 eV lower.", "With r²SCAN+rVV10, VASP also relaxed the states that are stable or nearly so in a larger supercell, of 120 atoms whose images lie 15.7 Å apart, and corrected them likewise. That changed their energies by −0.14 eV at +2, −0.01 eV at +1, −0.01 eV at 0, −0.04 eV at −1, −0.04 eV at −2, −0.12 eV at −3 and −0.08 eV at −4. In that cell they and the perfect crystal were last relaxed with four k-points in place of one, which by itself changed their energies by up to 0.05 eV, except that a state with a trapped or a widely spread carrier kept one, and takes that change from a state without it. DD-RSH-CAM wasn't run in that cell, and its energies at those charges are given the same changes. Any other charge takes the change of the nearest one that was repeated without a trapped carrier. Where its own hole is spread and not trapped, that state takes the change of the one without it.", "As the Fermi level rises through the gap, the defect's charge goes from +2 to 0, then −1, then −4. (+2/0) lies 0.15 eV above the valence-band top and 2.00 eV below the conduction-band bottom. It takes more than one electron at once, but there the charge +1 lies 0.05 eV higher, so near that a negative U isn't shown. (0/−1) lies 1.45 eV above the valence-band top and 0.70 eV below the conduction-band bottom. (−1/−4) lies 2.05 eV above the valence-band top and 0.11 eV below the conduction-band bottom. It takes more than one electron at once (negative U), and there the charge −2 lies 0.01 eV higher and −3 lies 0.13 eV higher.", "That puts (+1/0) 1.77 eV, (0/−1) 0.56 eV, (−1/−3) 0.21 eV and (−3/−4) 0.19 eV below HSE06's conduction-band bottom. That study's energy at a charge of +1 isn't plain r²SCAN's, whose self-interaction tends to spread a carrier. The trapped hole's energy is taken from its orbital, as calculated in the same structure without that carrier.", "At a charge of 0, it has 4 Se at 2.35 to 2.49 Å, where As had 3 Se at 2.39 to 2.43 Å, and lies 0.5 Å off the site. At a charge of −1, with one unpaired electron and 72% of the atoms' spin on one Rh, it has 5 Se at 2.45 to 2.82 Å, where As had 3 Se at 2.39 to 2.43 Å, and lies 0.5 Å off the site. At a charge of +2, it has 5 Se at 2.37 to 2.53 Å, where As had 3 Se at 2.39 to 2.43 Å, and lies 1.1 Å off the site, and one Se atom has moved 1.2 Å towards the defect's site, and two Se have formed a bond of 2.38 Å. At a charge of −4, it has 2 As at 2.35 to 2.41 Å and 4 Se at 2.41 to 2.67 Å, where As had 3 Se at 2.39 to 2.43 Å, and lies 1.3 Å off the site, and 2 Se atoms have moved 1.0 to 1.1 Å off their sites.", "At a charge of −2 it can rearrange, but the best such structure that was found misses being stable by 0.01 eV where it comes nearest: it has 5 Se at 2.37 to 2.56 Å, where As had 3 Se at 2.39 to 2.43 Å, and one Se atom has moved 1.2 Å towards the defect's site.", "The defect's own relaxation in DD-RSH-CAM gained 0.04 eV at +2, 0.04 eV at +1, 0.02 eV at 0, 0.06 eV at −1, 0.05 eV at −2, 0.05 eV at −3 and 0.05 eV at −4.", "At a charge of −1 the defect can capture a hole from the valence-band top, which frees 1.45 eV. The atoms then move, by 4.0 amu^½ Å in mass-weighted distance, and give 0.39 eV to phonons, so the emission peaks at 1.07 eV. Of that relaxation, 0.04 eV is the correction for the cell's size, mostly for the ions' polarisation beyond it. The motion and its forces are only those within the cell. By the forces that set off that motion, the phonons' mean energy is 22 meV, and so the Huang–Rhys factor is 18. That makes the band 0.22 eV wide at half its height in the cold, and 0.34 eV at 300 K. The two states' parabolas cross 0.73 eV up, which is the classical barrier to capture without light. Any error in DD-RSH-CAM's gap passes into these energies. Stiff modes rule the phonons' mean energy, so the Huang–Rhys factor is a lower bound. This isn't the light of a transition within Rh's own d or f shells, which wasn't calculated. This hybrid's light, as it's calculated here, wasn't checked against measurement.", "At a charge of −4 at least one starting structure didn't settle, or moved atoms too far out for this cell, and is left out. Where Rh has a partly filled d or f shell, its levels are less sure, since its starting structures and spins come from semilocal functionals, and a hybrid too can misplace such a shell. That near the valence-band top, and at so high a charge, (+2/0) may not lie in the gap at all, given the error of the correction for the cell's size. That near the conduction-band bottom, and at so high a charge, (−1/−4) may not lie in the gap at all, given the error of the correction for the cell's size."]}, "run_times": ["HSE06 single point, with a search for lower states, in our DFT code, 2 runs (60 atoms): 216 to 1,252 s each on 8 vCPUs (Intel Xeon).", "HSE06 relaxation, with a search for lower states, in our DFT code, 9 runs (60 atoms): 496 to 2,807 s each on 8 vCPUs (AMD EPYC, Intel Xeon).", "HSE06 band edges of the host in our DFT code, 2 runs (20 atoms): 55 to 74 s each on 16 vCPUs (AMD EPYC, Intel Xeon).", "HSE06 relaxation of the host's own cell in our DFT code (20 atoms): 133 s on 8 vCPUs (Intel Xeon).", "DD-RSH-CAM single point, with a search for lower states, in our DFT code, 2 runs (60 atoms): 680 to 827 s each on 8 vCPUs (Intel Xeon).", "DD-RSH-CAM relaxation, with a search for lower states, in our DFT code, 9 runs (60 atoms): 704 to 3,649 s each on 8 vCPUs (AMD EPYC, Intel Xeon).", "DD-RSH-CAM band edges of the host in our DFT code, 2 runs (20 atoms): 66 to 94 s each on 16 vCPUs (AMD EPYC, Intel Xeon).", "DD-RSH-CAM relaxation of the host's own cell in our DFT code (20 atoms): 84 s on 8 vCPUs (AMD EPYC).", "HSE06 single point of a reference in our DFT code, 2 runs (1 to 2 atoms): 16 to 110 s each on 8 vCPUs (AMD EPYC, Intel Xeon).", "r²SCAN+rVV10 single point, with a search for lower states, in our DFT code, 6 runs (60 atoms): 83 to 328 s each on 8 vCPUs (AMD EPYC, Intel Xeon).", "r²SCAN+rVV10 single point of a reference in our DFT code, 2 runs (1 to 2 atoms): 3 to 7 s each on 8 vCPUs (AMD EPYC, Intel Xeon).", "G₀W₀ of the host in our DFT code (20 atoms): 68 s on 16 vCPUs (Intel Xeon).", "G₀W₀ of a doped supercell in our DFT code, 3 runs (60 atoms): 92 to 107 s each on 16 vCPUs (AMD EPYC)."]}